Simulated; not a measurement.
{"formula": "La2PdCu3", "space_group": "Fmmm", "property": "relaxed structure and formation energy", "method": {"name": "r²SCAN", "program": "dft", "known_error": "On alloys and other crystals with few anions or none in our tests, it missed measured formation enthalpies by 0.05 eV per atom and volumes by 1.5% on average. Its competing phases and elements may have used any of our builds. Put on one zero, their energies agreed within 0.13 meV per atom in nine of ten, but about one magnetic run in fifty ended in another state."}, "notes": ["A learned potential took the relaxation's first steps, and DFT finished it. No distortion of lower symmetry was looked for, except any that an order of spins or orbitals brings, so the crystal may be unstable against one.", "The hull is built from a list of measured and predicted phases of these elements, in the same method. Most of those were relaxed by a learned potential and then loosely by DFT, which in a few left the potential's cell as it was.", "In our tests the cohesive energies of 22 transition metals missed by 0.4 eV per atom on average, and a compound carries its elements' errors in proportion.", "The states at the Fermi level are averaged over about 0.1 eV.", "A label such as La1 counts that element's sites, in the structure's order.", "The formation energy is relative to double hcp La, fcc Pd (ferromagnetic in r²SCAN, unlike the real metal; the moments lower that metal by about 10 meV per Pd atom) and fcc Cu.", "Our list of phases has no other structure of this formula, so none was compared."], "values": {"formation_energy_eV_per_atom": -0.383, "energy_above_hull_meV_per_atom": 9, "cohesive_energy_eV_per_atom": 4.32, "band_gap_eV": 0.0, "states_at_fermi_level_per_eV_per_atom": 0.74, "unenhanced_sommerfeld_coefficient_mJ_per_K2_per_mol_of_atoms": 1.74, "density_g_per_cm3": 7.54, "volume_Å3_per_atom": 21.1, "magnetic_order": "none", "dimensions_of_bonding": 3, "is_polar": false, "nearest_neighbours_Å": {"Cu–Cu": 2.44, "Pd–Cu": 2.57, "La–Cu": 3.13, "La–Pd": 3.16}, "neighbours": {"La1": "4 Pd at 3.17 Å, 8 Cu at 3.19 Å and 2 La at 3.87 Å", "La2": "10 Cu (6 at 3.13 and 4 at 3.19 Å), 2 Pd at 3.16 Å and 2 La at 3.85 and 3.90 Å", "Pd": "3 Cu at 2.57 Å and 6 La (2 at 3.16 and 4 at 3.17 Å)", "Cu1": "2 Cu at 2.44 Å, 1 Pd at 2.57 Å and 6 La (2 at 3.13 and 4 at 3.19 Å)", "Cu2": "2 Cu at 2.44 and 2.45 Å, 1 Pd at 2.57 Å and 6 La (2 at 3.13 and 4 at 3.19 Å)"}, "lowest_mixture_of_other_formulas": [{"formula": "LaCu2", "space_group": "P6/mmm", "share_of_atoms": 0.333, "formation_energy_eV_per_atom": -0.195, "structure_is_from": "the Materials Project"}, {"formula": "LaCu5", "space_group": "P6/mmm", "share_of_atoms": 0.333, "formation_energy_eV_per_atom": -0.137, "structure_is_from": "the Materials Project"}, {"formula": "LaPd", "space_group": "Cmcm", "share_of_atoms": 0.333, "formation_energy_eV_per_atom": -0.844, "structure_is_from": "the Materials Project"}], "energy_above_that_mixture_meV_per_atom": 9}, "structure": {"cell": {"a": 7.745, "b": 8.699, "c": 15.032}, "sites": [["La", "8f", 0.25, 0.25, 0.25], ["La", "8g", 0.2484, 0, 0], ["Pd", "8i", 0, 0, 0.1667], ["Cu", "8i", 0, 0, 0.3374], ["Cu", "16m", 0, 0.2434, 0.4186]], "relaxed_in": "r²SCAN", "before_relaxation": {"source": "a calculated one from the Alexandria database", "space_group": "Fmmm", "cell": {"a": 7.736, "b": 8.725, "c": 15.243}, "sites": [["La", "8f", 0.25, 0.25, 0.25], ["La", "8g", 0.2482, 0, 0], ["Pd", "8i", 0, 0, 0.1676], ["Cu", "8i", 0, 0, 0.3376], ["Cu", "16m", 0, 0.2441, 0.419]]}}, "notes_on_the_results": {"notes": ["The relaxed crystal is itself among the listed phases, one from Alexandria.", "No lower state came from starting with parallel or opposed spins."]}, "run_times": {"relaxation_and_ground_state": ["The learned potential PET-MAD, first guess at the structure, which DFT may not use (12 atoms): 9 s on 4 vCPUs (Intel Xeon).", "r²SCAN single point, 11 runs: from 14 s to 3.2 min (both of those: 12 atoms, 128 k-points, spin-polarised, light settings) on 4 vCPUs, summing to 9.3 min.", "r²SCAN relaxation, 2 runs (12 atoms, 5 steps): 27 s (189 k-points) and 86 s (400 k-points) on 4 vCPUs.", "r²SCAN single point with band energies (12 atoms, 192 k-points, bands at 160 k-points): 59 s on 4 vCPUs (Intel Xeon 6975P-C).", "Together these used 49 vCPU-minutes."]}}